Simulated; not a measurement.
{"property": "XPS core-level shifts at a defect", "host": "rock-salt MgO", "formula": "MgO", "space_group": "Fm-3m", "defect": "F on a site of O next to N on a site of O", "symbol": "F_O–N_O(0)", "charge": 0, "series": ["Core-level shifts of F in rock-salt MgO", "Core-level shifts of N in rock-salt MgO", "Core-level shifts of the host's atoms around a guest on a site of O next to N on a site of O in rock-salt MgO"], "method": "Every value is calculated by DFT, and not measured, in the plane-wave PAW program VASP 6.6.1. The cell has 160 sites, on a lattice from r²SCAN in our DFT code, with one mean-value k-point, a cutoff of 410 eV and the PAW files F, Mg_GW, N and O. The start is the lowest state of this charge in an earlier search of many sites, shapes and spins, in r²SCAN and HSE06. Its relaxation is in the meta-GGA r²SCAN, as a closed shell. That state's bonds, charges and core levels are used to choose at most three atoms, within 5.5 Å of the defect. On that structure, r²SCAN, the screened hybrid HSE06 and the GGA PBEsol give each one's binding energy as the difference of two total energies (ΔSCF), without and with a whole core hole. Its electron leaves the cell, the valence electrons relax, and the atoms and the other core electrons are held. The hole has no spin, and there is no spin–orbit coupling. Such an energy holds a constant of the PAW file, so only its shift is given, from a reference in the same supercell. Our own code aligns each cell with the perfect one by its far atoms' core levels, and takes out the potential of a charged defect's images, as Kumagai and Oba's point charges (Phys. Rev. B 89, 195205) in the crystal's calculated static permittivity. Bader charges are from critic2, with the smooth valence density summed in the whole density's basins, so they can differ from all-electron ones. The warm-ups start from neutral atoms' density, which in a charged cell draws a harmless warning from VASP's mixer (BRMIX).", "definitions": "A positive shift is to a higher binding energy. It's that between two peaks of one sample, with one Fermi level, in the limit of few defects. A defect that moves the Fermi level also moves all the peaks together, which isn't counted. A charged defect's own potential is counted, with no screening by free carriers or by a nearby defect of the other sign. The initial-state part is from the Kohn–Sham core level in the ground state, and the screening part is the rest, which is negative where the electrons screen the hole better than at the reference. The final state is the one that an SCF with a closed shell reached, and there are no satellites, widths or intensities. Few atoms lie beside a dilute defect, so a shift doesn't show that its peak could be seen. A small v is a vacancy.", "lab_check": "This method missed its lab check, whose mark was a mean miss of 25%. On 36 shifts of a host's atom with one or two known bonds changed, r²SCAN's mean miss was 0.63 eV, or 56% of the measured shifts' mean size (59% in HSE06 and 52% in PBEsol). Of the 34 that were measured at 0.3 eV or more, it gave 33 the right sign and 1 almost no shift, but it gave the smaller shift of Si–H in silicon the wrong sign. All are lines of O, C, Si, Ge or As, so no metal's line was checked, and none was measured at a lone defect in a bulk crystal. They are of the same bond at a surface, at an interface or in a film, where its strain, screening and charge differ. Our shift was too large in 13 of the 14 where our defect was charged (mostly O–H), and too small in 15 of the 22 where it was neutral. On 6 shifts between two forms of a guest, mostly in heavily doped or implanted samples, r²SCAN's mean miss was 2.55 eV (89%), with every sign right. Most of that miss is from two shifts in SiO₂ between forms of opposite charge, which it made about 2.5 times too large.", "known_error": "In our tests in r²SCAN, a cell about twice as large moved 35 shifts at 16 charged defects by a mean 0.02 eV (1.5% of their mean size) and at most 0.08, and 12 shifts at 6 neutral ones by a mean 0.04 eV (6%) and at most 0.15, at a deep defect in silicon. A cutoff of 600 eV with harder PAW files for the light elements moved 20 shifts by a mean 0.01 eV (0.7%). Like atoms' core levels in the perfect cells differ by up to 0.04 eV, and mostly by under 0.01, so a shift of under 0.1 eV means little. Searching 61 defects again, with three times the random moves, found a lower state at 7 of their 183 stable charges (4%).", "notes": ["In our test on one pair of gas molecules, the frozen core of this PAW file for Mg made the Mg 2p shift 13% larger than all-electron ΔSCF's in PySCF."], "lines": [{"line": "F 1s", "atom": "F1", "which": "the defect's own F", "neighbours_in_r²SCAN": "6 Mg at 2.14 to 2.28 Å", "Bader_charge_in_r²SCAN_e": -0.94, "against": "the line of F_O(+1) in the same crystal", "shift_eV": {"r²SCAN": -0.56, "HSE06": -0.55, "PBEsol": -0.54}, "agreement_between_methods": "The three methods agree on the sign. They span 0.02 eV, or 4% of their mean size.", "parts_in_r²SCAN_eV": {"initial_state": -0.53, "screening": -0.03}, "alignment_and_images_included_in_r²SCAN_eV": -0.37, "reference_sites_in_r²SCAN": [{"neighbours": "6 Mg at 2.21 Å", "Bader_charge_e": -0.94}]}, {"line": "N 1s", "atom": "N2", "which": "the defect's own N", "neighbours_in_r²SCAN": "6 Mg at 2.04 to 2.08 Å", "Bader_charge_in_r²SCAN_e": -2.3, "against": "the line of N_O(-1) in the same crystal", "shift_eV": {"r²SCAN": 0.57, "HSE06": 0.56, "PBEsol": 0.55}, "agreement_between_methods": "The three methods agree on the sign. They span 0.02 eV, or 4% of their mean size.", "parts_in_r²SCAN_eV": {"initial_state": 0.59, "screening": -0.02}, "alignment_and_images_included_in_r²SCAN_eV": 0.37, "reference_sites_in_r²SCAN": [{"neighbours": "6 Mg at 2.05 Å", "Bader_charge_e": -2.31}]}, {"line": "Mg 2p", "atom": "Mg4", "which": "the Mg whose bonds the defect changes most, or one of several such, which is on or near a site of its own, 2.0 Å from the nearest part of the defect", "neighbours_in_r²SCAN": "1 N at 2.04 Å, 4 O at 2.04 to 2.13 Å and 1 F at 2.28 Å", "Bader_charge_in_r²SCAN_e": 1.65, "against": "the line of Mg in the perfect crystal", "shift_eV": {"r²SCAN": -0.34, "HSE06": -0.33, "PBEsol": -0.3}, "agreement_between_methods": "The three methods agree on the sign. They span 0.04 eV, or 12% of their mean size.", "parts_in_r²SCAN_eV": {"initial_state": -0.25, "screening": -0.09}, "alignment_and_images_included_in_r²SCAN_eV": 0.0, "reference_sites_in_r²SCAN": [{"neighbours": "6 O at 2.10 Å", "Bader_charge_e": 1.67}]}], "structure_in_r²SCAN": {"shape": "One F lies on a 6-fold site of O, with 6 Mg at 2.14 to 2.28 Å. One N lies on a 6-fold site of O, with 6 Mg at 2.04 to 2.08 Å. Those two atoms are 3.03 Å apart.", "largest_force_eV_per_Å": 0.02, "triplet_above_the_closed_shell_at_this_structure_and_k_point_eV": 5.25, "nearest_and_most_shifted_atoms": {"columns": "atom, x, y and z (Å from the defect's middle), Bader charge (e), and initial-state shift (eV; F 1s, Mg 2p, N 1s and O 1s) from its own site in the perfect crystal, or for one of the defect's own atoms from its reference", "rows": ["F1 -1.071 0.000 1.071 -0.94 -0.53", "N2 1.071 0.000 -1.070 -2.30 +0.59", "Mg3 -0.963 0.000 -1.207 +1.65 -0.25", "Mg4 1.207 0.000 0.964 +1.65 -0.25", "Mg5 1.092 -2.056 -1.091 +1.66 -0.57", "Mg6 1.092 2.056 -1.091 +1.66 -0.57", "Mg7 3.152 0.000 -1.101 +1.66 -0.51", "Mg8 1.103 0.000 -3.153 +1.66 -0.51", "Mg9 -1.009 0.000 3.208 +1.67 +0.38", "Mg10 -3.209 0.000 1.009 +1.67 +0.37", "Mg11 -1.002 2.207 1.003 +1.67 +0.38", "Mg12 -1.002 -2.206 1.003 +1.67 +0.38", "O13 -3.097 0.000 3.096 -1.67 +0.16", "O14 -1.014 -2.081 3.093 -1.67 +0.15", "O15 -1.014 2.081 3.093 -1.67 +0.15", "O16 -3.093 2.081 1.013 -1.67 +0.15"]}, "references": {"F_O(+1)": "One F lies on a 6-fold site of O, with 6 Mg at 2.21 Å.", "N_O(-1)": "One N lies on a 6-fold site of O, with 6 Mg at 2.05 Å."}, "primitive_cell_Å": ["2.1019 -2.1019 0.0000", "-2.1019 0.0000 -2.1019", "2.1019 2.1019 0.0000"], "supercell_matrix": [[1, 4, 5], [-1, -2, 3], [3, -2, -1]], "nearest_image_Å": 12.6}, "run_times": ["r²SCAN relaxation in VASP, with core levels and a triplet's single point, 3 runs (160 atoms): 283 to 410 s each on 16 vCPUs (AMD EPYC, Intel Xeon).", "r²SCAN relaxation of the perfect cell in VASP, with core levels and Bader charges (160 atoms): 262 s on 16 vCPUs (AMD EPYC).", "r²SCAN single point in VASP, and its Bader charges in critic2, 4 runs (160 atoms): 165 to 300 s each on 16 vCPUs (AMD EPYC).", "r²SCAN single points without a core hole and with each, in VASP, from a semilocal warm-up, 5 runs (160 atoms): 244 to 1,116 s each on 16 vCPUs (AMD EPYC, Intel Xeon).", "HSE06 single point without a core hole, in VASP, from a semilocal warm-up, 4 runs (160 atoms): 462 to 630 s each on 16 vCPUs (AMD EPYC).", "HSE06 single point with a core hole, in VASP, from a semilocal warm-up, 7 runs (160 atoms): 452 to 1,018 s each on 16 vCPUs (AMD EPYC, Intel Xeon).", "PBEsol single points without a core hole and with each, in VASP, from a semilocal warm-up, 5 runs (160 atoms): 106 to 327 s each on 16 vCPUs (AMD EPYC).", "PBEsol single point without a core hole, in VASP, from a semilocal warm-up (160 atoms): 59 s on 16 vCPUs (AMD EPYC)."]}